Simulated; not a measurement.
{"formula": "Fe", "space_group": "P6/mmm", "property": "optical response and colour of a metal", "method": {"name": "r²SCAN", "program": "dft", "known_error": "In our tests on 21 metals, its reflectance near 633 nm missed the measured one by 4 percentage points in the median, but by 19 to 28 in copper, TiN and AuAl₂, and in an earlier test by 38 in VN."}, "notes": ["The spectrum is that of independent particles, without local fields or spin–orbit coupling. The free electrons' damping isn't calculated, but taken as 0.1 eV. The transitions between bands are smeared by 0.1 eV, and their lifetimes, which would smooth peaks and dips, are left out.", "A reflectance is a flat surface's at normal incidence, and the colour is that of its mirror reflection in daylight. They and ε are means over polarisations. The film is free-standing and has that mean ε, and the sunlight is AM1.5G. The sphere is far smaller than the wavelength, and a value for a range is a mean over photon energy. The dip is the lowest clear local minimum from 390 to 750 nm, and its place is only rough.", "These are the figures of the magnetic order that is given, and can change much with that order. The plasma energy and colour can be far off if the moments are false.", "The lowest plasmon is taken as the first energy at which ε₁ rises through zero with an ε₂ under 2, or under 5 if that zero is sharp. The strongest peak of energy loss can lie far higher. Over 8 eV ε₁ often grazes zero, so the plasmon can be many eV wide, and another zero could have counted. Its energy hasn't been tested against measurement.", "The remaining notes are on the crystal's structure and ground state.", "r²SCAN can give a metal moments that are too large, or that the real one lacks, and can choose the wrong order."], "caution": "The crystal's structure or ground state is in some doubt; see the notes after the results.", "structure": {"cell": {"a": 4.209, "c": 2.4}, "sites": [["Fe", "1a", 0, 0, 0], ["Fe", "2d", "1/3", "2/3", 0.5]], "relaxed_in": "r²SCAN", "starting_structure": "a calculated one from the Alexandria database"}, "values": {"unscreened_plasma_energy_of_free_electrons_eV": 6.75, "least_unscreened_plasma_energy_over_polarisations_eV": 6.37, "polarisation_of_plasmon_and_onset": "along c", "lowest_plasmon_eV": 9.32, "interband_onset_eV": null, "reflectance_percent": {"450 nm": 57, "550 nm": 55, "633 nm": 56, "650 nm": 55}, "permittivity_at_633_nm": {"ε1": -0.64, "ε2": 22}, "dip_in_reflectance": {"wavelength_nm": 740, "reflectance_percent": 52}, "interband_ε2": {"0.5 eV": 29, "0.75 eV": 30, "1 eV": 17, "1.25 eV": 15, "1.5 eV": 15, "2 eV": 21, "3 eV": 15, "5 eV": 5.3}, "plasmonic_quality_−ε1/ε2_at_633_nm": 0.03, "colour_CIELAB": {"L*": 80, "a*": 0, "b*": -1, "C*": 1}, "sunlight_absorbed_by_an_opaque_piece_percent": 36, "daylight_through_a_10_nm_film_percent": 21, "width_of_hyperbolic_range_eV": 0.0, "absorption_of_a_small_sphere_in_water_um2_per_um3": {"400 to 700 nm": 14, "700 to 1350 nm": 6.5}, "mean_interband_ε2_from_800_to_2500_nm": 21}, "measured": ["Measured on Fe (Im-3m): plasma energy 3.94 eV (from infrared Drude fit, optical).", "Measured on Fe (Im-3m): plasma energy 4.1 eV.", "Measured on Fe (Im-3m): plasma energy 4.09 eV (by Drude fit to optical constants)."], "ground_state": {"method": "r²SCAN", "program": "dft", "energy_above_hull_meV_per_atom": 144, "magnetic_order": "ferromagnetic"}, "notes_on_the_results": {"notes": ["The free electrons' plasma energy is 6.75 eV (6.4 across c and 7.4 along c). The plasmon is given for light polarised along c, where the crystal conducts best. That polarisation's ε₁ first rises through zero at 1.67 eV, but with an ε₂ of 16 that is too damped to count as a plasmon. The lowest zero that is sharp, or has little loss, is the plasmon at 9.32 eV.", "Up to 8 eV, the mean ε₂ of the transitions between bands has local peaks of 34 at 0.6 eV, 21 at 2.0 eV and 6.2 at 7.5 eV. For light polarised along c, the ε₂ of the transitions between bands is already over 1 at 0.3 eV, the lowest energy that is looked at, so no onset is given. A clear window, in which it stays under 1 just above the plasmon, is looked for only where the plasmon lies under 5 eV.", "The absorption of a small sphere of it in water has no strong, clear peak between 0.5 and 5 eV, but rises to 100 μm² per μm³ by 5 eV. The sphere's plasmon needs ε₁ near −3.5 and a small ε₂.", "From 6.70 eV to 7.54 eV, ε₁ is negative for one polarisation and positive for another. But to count as hyperbolic it has to be larger in size than ε₂ in both, and no such range is 0.05 eV wide. Within that stretch it comes nearest at 7.46 eV, where ε is 1.4 + 5.8i across c and −1.4 + 5.9i along c.", "The remaining notes are on the crystal's structure and ground state.", "Another structure of this formula, a measured one (COD 9006587) in space group Im-3m, lies 144 meV per atom below the crystal."]}, "run_times": {"this_property": ["r²SCAN single point with independent-particle optics (3 atoms, 6,912 k-points, 58 bands, k·p interpolation between the k-points, spin-polarised): 3.1 min on 4 vCPUs (Intel Xeon)."]}}